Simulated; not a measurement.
{"material": "amorphous SiO₂/largely crystalline HfO₂ with an oxide layer of 75% W and 25% Rb", "family": "dipole layers between amorphous silica and largely crystalline hafnia", "design": {"dopant": "W", "codopant": "Rb", "share": 25}, "added_cations_1e14_per_cm2": {"Rb": 1.81, "W": 5.44}, "method": "Learned potentials made this structure. NEP89 quenched the two films, and PET-MAD relaxed them, and then, with every mass set to 25 u, melted the middle of the stack at 5000 K, held it at 3200 K for 4.5 ps, cooled it to 1400 K in 9 ps and then to 100 K, and relaxed it. r²SCAN at 500 eV (PAW, Γ point, dipole correction) then relaxed it for up to 12 steps, towards 0.12 eV/Å. Atoms tagged 0 stayed where the potentials put them, and those tagged 2 moved as one body. The undoped stacks' and crystalline oxides' values were calculated beforehand in the DFT code, with the same PAW files. A threshold shift is the vacuum step of a blank, which is the same stack with a layer of HfO₂, less this stack's.", "check_against_measurements": "This method missed its check: for six elements, differences between mean shifts were 0.32 V off, where 0.25 was allowed and predicting no change gives 0.44. That supports a large change's direction, and not its size. The other quantities are unchecked. No measured shift was compared for Rb. No measured shift was compared for W.", "limits": "There is no silicon channel, gate metal or fixed charge, and the layer was put at the interface by hand. The potentials have no explicit long-range electrostatics. PET-MAD's energies favour large dipoles more than r²SCAN's do, so it probably exaggerates differences between layers. The slab's free faces can set its gap. The melt's height is fixed by an assumed volume for each oxide, which the added thickness mostly repeats.", "note": "This is one small glass. Its step scatters from glass to glass by 0.6 to 1.2 V, depending on the layer, so only the mean of many is a prediction. A state's shares are as the DFT code divides it among the atoms, and another division would give other shares.", "zero_of_the_shifts": "The blank only adds HfO₂ to HfO₂, which should shift nothing, yet its vacuum step lies 0.26 ± 0.05 V from that of the stack with no layer, for an unknown cause. So the zero of these shifts is unsure by about that much, and those from the blank were mostly more negative than the measured ones.", "threshold_shift_of_all_cells_V": {"mean": -0.943, "standard_error": 0.091, "cells": 125, "mean_from_the_stack_with_no_layer": -0.665}, "r2SCAN": {"vacuum_step_hafnia_less_silica_eV": -1.724, "slab_gap_eV": 1.994, "highest_filled_state_shares": {"O": 0.93, "Si": 0.06, "Hf": 0.0, "W": 0.0, "Rb": 0.01}, "lowest_empty_state_shares": {"O": 0.41, "Si": 0.0, "Hf": 0.06, "W": 0.53, "Rb": 0.0}, "threshold_shift_V": 0.2, "largest_force_left_eV_per_angstrom": 0.099, "dopants": {"Rb": {"effective_coordination_number": 6.31, "oxygen_bond_angstrom": 3.022, "share_of_its_oxygens_on_Si": 0.5, "share_of_its_oxygens_on_Hf": 0.33}, "W": {"effective_coordination_number": 4.04, "oxygen_bond_angstrom": 1.799, "share_of_its_oxygens_on_Si": 0.0, "share_of_its_oxygens_on_Hf": 0.8}}, "Si_O_Si_bridges": 47, "oxygens_on_one_Si": 2, "O_O_bonds": 0}, "structure_from_the_learned_potentials": {"cell_angstrom": [10.5, 10.5, 30.0], "elements": "O Si Si O O O Si O O O O Si O Si Si O Si Si O O O Si Si O O O O O O O O O Si O O O Si Si O O O Si O O O O Si O Si O Si O O O O Si O O Si Si O O Si Si O O Si O Si O O O Hf O O Hf O O Hf O O O Hf Hf Hf O O Hf O O Hf O O Hf O O O Hf O O O O O O Hf Hf O O O O O O O O O O O Hf Hf O O O O O O Hf Hf O O Hf O O Hf Hf Hf O O O O Hf O Hf Hf Hf O W O O O O W O O O O O W Rb O O O O O O O O O Rb W W W", "tags": "110111100111101011111011101101111001010000000011000001100111110010010000122122112221122122111222111111122111211212221221112122122211222221111221111111111111111111111111111", "positions_angstrom": [[1.444, 2.503, 9.449], [1.708, 7.965, 9.104], [0.545, 3.571, 8.614], [0.395, 2.486, 11.925], [0.063, 4.684, 9.74], [8.259, 3.074, 11.764], [4.656, 2.462, 11.318], [4.433, 6.752, 5.027], [5.133, 9.379, 5.523], [8.418, 9.618, 10.301], [4.854, 5.506, 9.262], [10.09, 6.16, 10.244], [8.819, 0.659, 12.41], [8.955, 9.348, 6.664], [5.273, 10.119, 11.769], [5.259, 4.156, 5.083], [10.482, 7.694, 12.732], [8.254, 9.707, 11.921], [1.305, 8.614, 12.315], [4.942, 2.021, 9.759], [7.378, 5.583, 12.056], [8.358, 6.497, 7.917], [2.406, 9.494, 11.519], [5.642, 3.613, 11.838], [3.092, 2.861, 11.461], [4.256, 7.725, 7.464], [8.686, 6.444, 9.495], [10.295, 6.338, 11.845], [6.817, 6.023, 7.841], [5.058, 1.154, 12.244], [9.114, 8.56, 12.62], [6.67, 9.53, 12.396], [5.776, 0.769, 9.14], [9.848, 2.943, 7.64], [9.446, 10.3, 7.878], [3.914, 9.305, 12.19], [4.066, 5.213, 5.461], [1.713, 2.114, 11.029], [5.896, 3.523, 7.493], [5.955, 1.586, 5.568], [10.474, 4.151, 5.35], [6.244, 3.152, 5.947], [1.408, 8.662, 7.7], [2.59, 8.597, 5.46], [10.284, 9.016, 5.738], [8.441, 7.936, 7.237], [7.128, 4.231, 11.355], [9.628, 1.406, 10.052], [6.064, 0.06, 6.181], [7.864, 3.404, 5.761], [1.165, 8.214, 6.167], [2.559, 4.74, 5.013], [1.379, 4.453, 7.516], [7.346, 1.112, 9.015], [1.998, 0.542, 11.361], [1.242, 4.994, 5.965], [0.971, 6.608, 5.996], [2.513, 6.57, 9.035], [9.391, 1.961, 11.578], [8.739, 0.332, 9.245], [5.468, 10.046, 10.168], [7.059, 4.123, 9.716], [9.262, 3.897, 6.425], [3.867, 6.323, 8.254], [2.552, 8.976, 10.004], [5.434, 0.229, 7.681], [4.122, 8.143, 5.866], [0.332, 7.522, 9.744], [6.134, 4.733, 8.554], [9.126, 5.378, 7.067], [7.634, 10.082, 6.024], [3.843, 5.244, 7.06], [0.263, 7.258, 19.309], [5.6, 7.618, 23.17], [5.599, 10.341, 22.976], [0.358, 2.05, 19.752], [9.1, 7.617, 23.168], [7.352, 5.132, 24.931], [2.084, 4.713, 20.839], [3.514, 1.036, 17.118], [9.102, 10.341, 22.977], [0.349, 2.691, 24.981], [9.1, 3.839, 24.558], [9.114, 4.821, 20.943], [5.598, 10.379, 20.808], [3.849, 5.132, 24.932], [9.098, 2.367, 23.168], [1.486, 7.813, 15.666], [3.849, 7.94, 24.983], [7.35, 2.69, 24.987], [7.258, 2.421, 19.502], [0.292, 0.714, 21.33], [0.243, 6.202, 21.265], [9.101, 9.088, 24.56], [0.35, 7.94, 24.983], [0.351, 10.382, 24.934], [8.78, 8.322, 18.294], [5.93, 5.866, 17.641], [7.952, 2.72, 17.434], [7.819, 5.391, 16.748], [5.331, 5.1, 15.718], [7.396, 9.134, 21.154], [5.631, 6.707, 19.488], [0.349, 5.132, 24.932], [2.101, 3.838, 24.558], [3.569, 2.387, 19.007], [0.75, 7.536, 17.397], [5.848, 10.142, 16.255], [7.35, 10.381, 24.934], [3.896, 0.946, 21.378], [5.456, 1.483, 19.372], [9.102, 5.092, 22.974], [4.154, 8.991, 20.706], [2.101, 10.34, 22.977], [5.601, 5.092, 22.975], [5.601, 2.367, 23.171], [7.332, 1.105, 21.323], [5.601, 3.838, 24.558], [7.35, 6.503, 23.458], [0.203, 7.353, 14.277], [3.39, 3.545, 14.678], [9.936, 8.758, 20.566], [2.101, 2.366, 23.169], [9.213, 3.302, 19.401], [3.85, 2.691, 24.984], [3.85, 1.252, 23.46], [5.748, 5.132, 20.809], [7.351, 7.94, 24.985], [2.099, 5.092, 22.975], [2.1, 9.088, 24.559], [0.331, 3.564, 21.258], [0.176, 1.478, 17.68], [0.349, 6.502, 23.457], [5.601, 9.088, 24.56], [0.349, 1.252, 23.458], [2.1, 7.618, 23.167], [3.85, 10.382, 24.935], [1.781, 3.358, 19.28], [3.983, 3.78, 20.476], [2.368, 10.08, 20.908], [10.341, 4.192, 16.658], [7.349, 1.252, 23.46], [3.85, 6.503, 23.457], [3.601, 7.286, 19.435], [6.466, 9.697, 18.89], [4.125, 9.949, 16.664], [2.151, 0.904, 19.457], [3.196, 9.04, 15.398], [8.897, 0.662, 19.505], [0.672, 9.87, 15.71], [3.577, 4.687, 15.942], [3.791, 6.208, 21.274], [6.274, 4.247, 18.87], [3.986, 6.276, 17.625], [2.488, 6.067, 15.4], [8.398, 10.308, 16.472], [8.938, 4.3, 17.61], [6.864, 2.573, 14.559], [6.557, 7.694, 16.827], [1.854, 8.478, 19.847], [3.594, 3.615, 17.415], [7.296, 3.675, 21.056], [1.951, 6.026, 19.351], [3.942, 8.938, 18.081], [9.374, 5.67, 19.004], [7.47, 6.145, 21.376], [9.834, 1.763, 14.966], [5.562, 6.859, 13.378], [8.88, 10.098, 21.004], [10.052, 0.64, 16.238], [7.408, 9.091, 17.534]]}, "structure_after_r2SCAN": {"cell_angstrom": [10.5, 10.5, 30.0], "elements": "O Si Si O O O Si O O O O Si O Si Si O Si Si O O O Si Si O O O O O O O O O Si O O O Si Si O O O Si O O O O Si O Si O Si O O O O Si O O Si Si O O Si Si O O Si O Si O O O Hf O O Hf O O Hf O O O Hf Hf Hf O O Hf O O Hf O O Hf O O O Hf O O O O O O Hf Hf O O O O O O O O O O O Hf Hf O O O O O O Hf Hf O O Hf O O Hf Hf Hf O O O O Hf O Hf Hf Hf O W O O O O W O O O O O W Rb O O O O O O O O O Rb W W W", "tags": "110111100111101011111011101101111001010000000011000001100111110010010000122122112221122122111222111111122111211212221221112122122211222221111221111111111111111111111111111", "positions_angstrom": [[1.456, 2.513, 9.456], [1.708, 7.957, 9.099], [0.545, 3.571, 8.614], [0.416, 2.474, 11.927], [0.055, 4.68, 9.738], [8.28, 3.052, 11.74], [4.678, 2.436, 11.324], [4.433, 6.752, 5.027], [5.133, 9.379, 5.523], [8.488, 9.583, 10.33], [4.854, 5.502, 9.258], [10.083, 6.159, 10.236], [8.848, 0.655, 12.411], [8.955, 9.348, 6.664], [5.289, 10.085, 11.77], [5.259, 4.156, 5.083], [10.513, 7.663, 12.752], [8.297, 9.69, 11.943], [1.312, 8.607, 12.334], [4.947, 1.991, 9.764], [7.426, 5.552, 12.063], [8.358, 6.497, 7.917], [2.419, 9.479, 11.528], [5.672, 3.579, 11.838], [3.115, 2.839, 11.472], [4.256, 7.725, 7.464], [8.677, 6.446, 9.496], [10.296, 6.338, 11.834], [6.817, 6.023, 7.841], [5.082, 1.124, 12.238], [9.139, 8.55, 12.702], [6.706, 9.528, 12.395], [5.775, 0.735, 9.151], [9.848, 2.943, 7.64], [9.446, 10.3, 7.878], [3.923, 9.297, 12.203], [4.066, 5.213, 5.461], [1.733, 2.103, 11.03], [5.896, 3.523, 7.493], [5.955, 1.586, 5.568], [10.474, 4.151, 5.35], [6.244, 3.152, 5.947], [1.408, 8.662, 7.7], [2.59, 8.597, 5.46], [10.284, 9.016, 5.738], [8.441, 7.936, 7.237], [7.142, 4.213, 11.35], [9.652, 1.387, 10.044], [6.064, 0.06, 6.181], [7.864, 3.404, 5.761], [1.165, 8.214, 6.167], [2.559, 4.74, 5.013], [1.379, 4.453, 7.516], [7.351, 1.061, 9.059], [2.005, 0.527, 11.354], [1.242, 4.994, 5.965], [0.971, 6.608, 5.996], [2.507, 6.561, 9.024], [9.418, 1.95, 11.561], [8.758, 0.301, 9.261], [5.47, 10.005, 10.169], [7.061, 4.122, 9.715], [9.262, 3.897, 6.425], [3.867, 6.323, 8.254], [2.551, 8.954, 10.017], [5.434, 0.229, 7.681], [4.122, 8.143, 5.866], [0.327, 7.516, 9.731], [6.134, 4.733, 8.554], [9.126, 5.378, 7.067], [7.634, 10.082, 6.024], [3.843, 5.244, 7.06], [0.606, 6.846, 19.256], [5.939, 7.146, 23.138], [5.938, 9.87, 22.944], [0.692, 1.638, 19.731], [9.438, 7.146, 23.136], [7.69, 4.66, 24.899], [2.409, 4.306, 20.795], [3.884, 0.712, 17.078], [9.441, 9.869, 22.945], [0.688, 2.219, 24.949], [9.438, 3.367, 24.526], [9.437, 4.392, 20.908], [5.926, 9.967, 20.764], [4.188, 4.66, 24.899], [9.437, 1.895, 23.136], [1.676, 7.562, 15.598], [4.188, 7.468, 24.951], [7.688, 2.218, 24.954], [7.593, 1.984, 19.439], [0.632, 0.255, 21.291], [0.593, 5.748, 21.228], [9.44, 8.616, 24.528], [0.689, 7.468, 24.95], [0.689, 9.911, 24.901], [9.069, 7.926, 18.254], [6.236, 5.435, 17.576], [8.355, 2.281, 17.381], [8.12, 4.94, 16.672], [5.563, 4.771, 15.645], [7.716, 8.705, 21.1], [5.952, 6.255, 19.431], [0.688, 4.661, 24.899], [2.439, 3.366, 24.526], [3.886, 2.016, 18.906], [1.044, 7.253, 17.365], [6.105, 9.65, 16.146], [7.688, 9.909, 24.901], [4.235, 0.502, 21.365], [5.77, 1.101, 19.355], [9.44, 4.62, 22.942], [4.494, 8.58, 20.632], [2.439, 9.869, 22.944], [5.939, 4.62, 22.943], [5.939, 1.895, 23.138], [7.675, 0.659, 21.281], [5.939, 3.367, 24.526], [7.688, 6.031, 23.425], [0.289, 7.217, 14.267], [3.51, 3.291, 14.674], [10.243, 8.303, 20.526], [2.439, 1.894, 23.136], [9.543, 2.902, 19.368], [4.189, 2.219, 24.952], [4.188, 0.78, 23.427], [6.074, 4.686, 20.757], [7.689, 7.468, 24.953], [2.438, 4.62, 22.943], [2.439, 8.616, 24.527], [0.66, 3.115, 21.235], [0.511, 1.149, 17.652], [0.688, 6.03, 23.425], [5.94, 8.616, 24.528], [0.687, 0.78, 23.426], [2.438, 7.146, 23.134], [4.188, 9.91, 24.902], [2.107, 2.955, 19.252], [4.32, 3.382, 20.409], [2.703, 9.676, 20.865], [10.693, 3.855, 16.647], [7.688, 0.78, 23.427], [4.188, 6.031, 23.425], [3.931, 6.885, 19.394], [6.779, 9.338, 18.82], [4.396, 9.58, 16.62], [2.496, 0.511, 19.427], [3.406, 8.75, 15.354], [9.254, 0.237, 19.475], [0.906, 9.616, 15.668], [3.793, 4.432, 15.915], [4.114, 5.782, 21.236], [6.63, 3.814, 18.799], [4.297, 5.93, 17.57], [2.721, 5.843, 15.384], [8.662, 9.959, 16.459], [9.272, 3.908, 17.577], [7.125, 2.502, 14.481], [6.875, 7.259, 16.789], [2.173, 8.058, 19.841], [3.876, 3.333, 17.38], [7.615, 3.227, 20.998], [2.276, 5.616, 19.288], [4.216, 8.565, 18.034], [9.689, 5.27, 18.962], [7.805, 5.694, 21.336], [10.066, 1.496, 14.957], [6.147, 6.97, 13.761], [9.21, 9.656, 20.964], [10.285, 0.371, 16.224], [7.713, 8.683, 17.479]]}, "run_times": ["melt and quench of 2 cells with the learned potential PET-MAD, 64 runs (171 atoms): 2,789 to 5,677 s each on 4 vCPUs (AMD EPYC, Intel Xeon).", "r²SCAN relaxation, 128 runs (171 atoms): 146 to 1,477 s each on 16 vCPUs (AMD EPYC, Intel Xeon).", "HSE06 single point, 4 runs (171 atoms): 483 to 1,180 s each on 16 vCPUs (AMD EPYC, Intel Xeon)."]}